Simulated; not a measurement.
{"formula": "ICl3", "space_group": "P-1", "property": "orbital make-up of the electronic states", "method": {"name": "r²SCAN+rVV10, with Löwdin's projections of the states", "program": "our DFT code", "known_error": "In our tests on 61 crystals, our DFT code and VASP agreed within 0.05 eV on a centre and 1 point on a share nine times in ten, but another choice of orbitals often changes a share by 10 to 60% of itself, and typically moves a centre by 0.1 eV, or by 0.3 for an early metal's d and 0.7 for a metal's p."}, "notes": ["Our DFT code projects the states on free atoms' orbitals, made orthogonal by Löwdin's method, and our own script averages over energy, so counts and shares are approximate.", "A shell's centre is the mean energy of the middle 80% of its filled states, over all its element's atoms, and its marks are the means around their 10% and 90% points. Its count includes its share of the bonds, so a formally empty shell has one too.", "Energies are from the valence-band top, and states are counted down to −17 eV. A shell may have gaps between its marks, so its centre is a mean and needn't be a level. Weight in a distant band can pull a mark far out, and the centre too.", "The shares of the highest filled and the lowest empty state are means over any states that are degenerate with them. Those within 0.3 eV can differ, since a flatter band nearby can outweigh that state.", "The rest of the states lies in shells that aren't named, such as most elements' outer s, or in no orbital, as between the atoms.", "These states are calculated without spin–orbit coupling, which would split I 5p."], "caution": "The crystal's structure or ground state is in some doubt; see the notes after the results.", "structure": {"cell": {"a": 5.412, "b": 5.682, "c": 8.303, "alpha": 72.12, "beta": 77.56, "gamma": 80.85}, "sites": [["I", "2i", 0.1821, 0.0014, 0.1859], ["Cl", "2i", 0.1297, 0.2934, 0.86], ["Cl", "2i", 0.215, 0.7258, 0.462], ["Cl", "2i", 0.4592, 0.276, 0.2049]], "relaxed_in": "r²SCAN+rVV10", "starting_structure": "a measured one from the Crystallography Open Database"}, "values": {"filled_shells": {"I 5p": {"electrons_per_atom": 4.0, "centre_eV": null, "lower_mark_eV": null, "upper_mark_eV": -0.5}, "Cl 3p": {"electrons_per_atom": 5.3, "centre_eV": -2.33, "lower_mark_eV": -5.2, "upper_mark_eV": -1.1}}, "shares_within_0.3_eV_of_the_valence_band_top_percent": {"Cl 3p": 55, "I 5p": 44, "the rest": 1}, "shares_within_0.3_eV_of_the_conduction_band_bottom_percent": {"I 5p": 52, "Cl 3p": 41, "the rest": 7}, "shares_of_the_highest_filled_state_percent": {"Cl 3p": 59, "I 5p": 41, "the rest": 1}, "shares_of_the_lowest_empty_state_percent": {"I 5p": 54, "Cl 3p": 38, "the rest": 8}}, "ground_state": {"method": "r²SCAN+rVV10", "program": "our DFT code", "energy_above_hull_meV_per_atom": 0, "magnetic_order": "none"}, "notes_on_the_results": {"notes": ["Part of I 5p lies far down, among the s bands, which pull its lower mark down to −9.3 eV, and can pull its centre too, which comes out at −3.96 eV, so neither is given as a value.", "The remaining notes are on the crystal's structure and ground state.", "In our tests on crystals of molecules, so narrow a gap in r²SCAN+rVV10 was typically 25 to 40% narrower than HSE06's, which may itself be too narrow."]}, "run_times": {"this_property": ["Our DFT code, r²SCAN+rVV10 single point with density of states (8 atoms, 100 k-points, 847-point k-mesh for the density of states): 26 s on 16 vCPUs (AMD EPYC)."]}}